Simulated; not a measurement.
{"formula": "Pb2Mn3O8", "space_group": "C2/m", "property": "effective masses", "method": {"name": "r²SCAN+U+rVV10 without spin–orbit coupling or phonons, as the bare bands' conductivity masses, averaged over each edge's carriers at 300 K", "program": "The DFT code and BoltzTraP2 26.3.1", "known_error": "We have no test on magnets, whose masses depend strongly on the functional and the U."}, "notes": ["The layers lie in the bc plane.", "A carrier's mass is the harmonic mean over directions.", "The distance to the next band is the least at one k-point, among the states within 0.1 eV of the edge.", "A density-of-states mass is that of one band with both spins which would hold as many carriers.", "Spin–orbit coupling on its heavy atoms can change the masses markedly.", "The moments are held in their order, which a real crystal may have lost at 300 K. Another order, even of nearly the same energy, can halve or double a heavy mass.", "These masses can depend strongly on the U, and with the same U two codes differed by a quarter in one of our tests. Real carriers in such a crystal may hop as small polarons, which are left out.", "Coordinates of k are in the reciprocal axes of the conventional cell.", "The remaining notes are on the crystal's structure and ground state.", "In our tests on oxides, the gap in r²SCAN with a U missed measured ones by 0.5 eV on average, and was about as often too wide as too narrow.", "r²SCAN+U+rVV10 can choose the wrong magnetic order, or give one to a crystal that really has none."], "structure": {"cell": {"a": 12.397, "b": 5.797, "c": 4.986, "beta": 109.56}, "sites": [["Pb", "4i", 0.3003, 0, 0.8361], ["Mn", "2a", 0, 0, 0], ["Mn", "4h", 0, 0.2537, 0.5], ["O", "4i", 0.0842, 0, 0.3987], ["O", "4i", 0.4071, 0, 0.5381], ["O", "8j", 0.0861, 0.2269, 0.89]], "relaxed_in": "r²SCAN+U+rVV10 (U = 1.7 eV on Mn)", "starting_structure": "a calculated one, made by putting other elements into a structure from the Materials Project or the Crystallography Open Database and relaxing it with the learned potential PET-OMat"}, "values": {"electron_mass_mₑ": 1.4, "electron_masses_by_direction_mₑ": {"at 13° from c": 1.1, "along b": 1.3, "at 13° from the normal to the bc plane": 1.9}, "electron_mass_within_layers_mₑ": 1.2, "electron_density_of_states_mass_mₑ": 2.6, "effective_density_of_conduction_states_at_300_K_per_cm3": 1.1e+20, "conduction_bottom_at": "near k = (0.1, 0.39, −0.28)", "distance_to_the_next_conduction_band_of_its_spin_eV": 0.18, "distance_to_the_conduction_bottom_of_the_other_spin_eV": 0.73, "hole_mass_mₑ": 2.0, "hole_masses_by_direction_mₑ": {"at 17° from the normal to the bc plane": 1.2, "at 17° from c": 2.5, "along b": 4.1}, "hole_mass_within_layers_mₑ": 2.9, "hole_density_of_states_mass_mₑ": 2.2, "effective_density_of_valence_states_at_300_K_per_cm3": 8.3e+19, "valence_top_at": "zone-boundary point k = (1, 0, 0)", "distance_to_the_next_valence_band_of_its_spin_eV": 0.31, "distance_to_the_valence_top_of_the_other_spin_eV": 0.02}, "ground_state": {"method": "r²SCAN+U+rVV10", "program": "dft", "energy_above_hull_meV_per_atom": 0, "magnetic_order": "ferromagnetic"}, "run_times": {"this_property": ["r²SCAN+U+rVV10 single point with band energies, 6 runs (13 atoms, 240 k-points, spin-polarised): from 8 s (bands at 1 k-point) to 38 s (bands at 287 k-points) on 16 vCPUs, summing to 2.5 min.", "BoltzTraP2, band interpolation and Boltzmann transport (13 atoms, 6 bands, 595 irreducible k-points): 6 s on 4 vCPUs (AMD EPYC).", "Together these used 40 vCPU-minutes."]}}